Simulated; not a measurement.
{"formula": "Hf2(CN2)N2", "space_group": "P-3m1", "property": "dielectric response", "method": {"name": "r²SCAN perturbation theory, at 0 K", "program": "dft", "known_error": "In our tests against measurements, in r²SCAN, electronic permittivities over 5, in transition metals' compounds, were typically 16% too high (12 crystals), and static ones under 20 in those compounds were 13% off (10, mostly measured at room temperature)."}, "notes": ["The indices and the reflectance, at normal incidence, hold well below the gap and above the vibrations, and the polarisability is by Clausius and Mossotti's relation. A single permittivity is a mean over directions, and the single index and the reflectance follow from the mean electronic permittivity. The principal indices are listed lowest first, and the birefringence is their spread.", "Tensors have x along a and y in the plane of a and b, and a Born tensor is that of the atom at its site's listed position, with a row for each direction of the field. An element's sites are numbered in the structure's order.", "The listed frequencies are harmonic, at Γ and transverse, with each degenerate set given once. Stability away from Γ wasn't calculated.", "The values leave out spin–orbit coupling.", "The remaining notes are on the crystal's structure and ground state.", "The gap in r²SCAN is typically 20 to 30% too narrow, by our tests."], "values": {"static_permittivity": 17.3, "electronic_permittivity": 5.95, "ionic_permittivity": 11.4, "refractive_index": 2.44, "principal_refractive_indices": [2.322, 2.322, 2.656], "birefringence": 0.335, "reflectance_below_the_gap": 0.175, "electronic_polarisability_Å3_per_formula_unit": 12.8, "static_permittivity_tensor": [[16.9, 0, 0], [0, 16.9, 0], [0, 0, 18.3]], "electronic_permittivity_tensor": [[5.39, 0, 0], [0, 5.39, 0], [0, 0, 7.06]], "born_charges_e": [{"site": "Hf", "mean": 4.88, "tensor": [[4.97, 0, 0], [0, 4.97, 0], [0, 0, 4.69]]}, {"site": "C", "mean": 2.06, "tensor": [[-0.23, 0, 0], [0, -0.23, 0], [0, 0, 6.64]]}, {"site": "N1", "mean": -2.52, "tensor": [[-1.26, 0, 0], [0, -1.26, 0], [0, 0, -5.04]]}, {"site": "N2", "mean": -3.39, "tensor": [[-3.6, 0, 0], [0, -3.6, 0], [0, 0, -2.97]]}], "infrared_active_frequencies_cm-1": [162, 272, 561, 586, 642, 2112], "permittivity_that_each_adds": [5.45, 2.69, 0.77, 2.16, 0.04, 0.28], "other_optical_frequencies_cm-1": [116, 191, 205, 615, 668, 1332], "highest_polar_longitudinal_frequency_cm-1": 2237}, "structure": {"cell": {"a": 3.515, "c": 8.041}, "sites": [["Hf", "2d", "1/3", "2/3", 0.3358], ["C", "1a", 0, 0, 0], ["N", "2c", 0, 0, 0.1524], ["N", "2d", "1/3", "2/3", 0.6057]], "relaxed_in": "r²SCAN", "starting_structure": "a calculated one, made by putting other elements into a structure from the Materials Project or the Crystallography Open Database and relaxing it with the learned potential PET-OMat"}, "ground_state": {"method": "r²SCAN", "program": "dft", "energy_above_hull_meV_per_atom": 0, "magnetic_order": "none"}, "notes_on_the_results": {"notes": ["Of the 11.4 that the ions add to the mean permittivity, 5.45 comes from the vibration at 162 cm⁻¹ (kinetic energy 61% N, 28% C and 10% Hf), 2.69 from that at 272 cm⁻¹ (65% N, 21% C and 13% Hf) and 2.16 from that at 586 cm⁻¹ (94% N). The polar vibrations' mean frequency, weighted by what each adds and taken over inverse squares, is 212 cm⁻¹.", "The lowest optical vibration's kinetic energy is 94% Hf, and the highest one's 71% C and 29% N.", "The structure's symmetry forbids piezoelectricity."]}, "run_times": {"this_property": ["r²SCAN DFPT Γ-point phonons, permittivity and Born charges with their ground state (7 atoms, 144 k-points, 192-point k-mesh for the field's response in a reduced basis): 44 s on 16 vCPUs (AMD EPYC)."]}}